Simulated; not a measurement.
{"formula": "LaIr2P2", "space_group": "I4/mmm", "property": "electric field gradients and quadrupole couplings", "method": {"name": "r²SCAN", "program": "dft", "known_error": "These runs use's own PAW data, which differ from the ground state's."}, "notes": ["The gradients are for atoms at rest. Vzz is the tensor's principal value of largest size. A coupling is the size of eQVzz/h, for the isotope's tabulated quadrupole moment Q (Stone, IAEA, INDC(NDS)-0833, 2021).", "Spin–orbit coupling is left out, which can move the gradients at and beside Ir. In our tests it moved some heavy elements' by next to nothing, and Bi's in Bi₂Se₃ by over half."], "caution": "Some of these results are doubtful; see the notes after them.", "values": {"sites": {"La": {"Vzz_1e21_V_per_m2": -2.17, "asymmetry": 0.0, "isotope": "139La", "quadrupole_coupling_size_MHz": 10.8, "highest_NQR_line_MHz": 2.32}, "Ir": {"Vzz_1e21_V_per_m2": 5.71, "asymmetry": 0.0, "Vzz_axis": "along c", "isotope": "191Ir", "quadrupole_coupling_size_MHz": 113, "highest_NQR_line_MHz": 56.4}, "P": {"Vzz_1e21_V_per_m2": -2.48, "asymmetry": 0.0}}}, "structure": {"cell": {"a": 4.375, "c": 9.238}, "sites": [["La", "2a", 0, 0, 0], ["Ir", "4e", 0, 0, 0.3517], ["P", "4d", 0, 0.5, 0.25]], "relaxed_in": "r²SCAN", "starting_structure": "a calculated one from the Alexandria database"}, "ground_state": {"method": "r²SCAN", "program": "dft", "energy_above_hull_meV_per_atom": 71, "magnetic_order": "none"}, "notes_on_the_results": {"notes": ["By Löwdin's projections in the DFT code, Ir's d orbitals hold 8.01 electrons, and dxy + dx²−y² − (dxz + dyz)/2 − dz² is −0.22, with z along the axis of Vzz. These counts move charge from anions to cations, so they compare only between sites with like neighbours, and to about 0.03 electron. A positive imbalance makes Vzz more positive, but uneven p orbitals, which aren't counted, often outweigh it.", "The gradient at Ir is less sure than the known error says.", "At La and P, a coarser mesh of k-points may change the gradient by up to a quarter, or by 0.04 × 10²¹ V/m² where it is small.", "The remaining notes are on the crystal's structure and ground state.", "The crystal lies 71 meV per atom above another structure of this formula, one from our own calculations in space group C2."]}, "run_times": {"this_property": ["r²SCAN single point with electric field gradients (5 atoms, 4,500 k-points): 26 s on 4 vCPUs (Intel Xeon).", "r²SCAN single point with electric field gradients on a coarser k-mesh as a check (5 atoms, 2,025 k-points): 18 s on 4 vCPUs (Intel Xeon).", "r²SCAN single point (5 atoms, 972 k-points): 9 s on 4 vCPUs (AMD EPYC).", "Together these used 3.5 vCPU-minutes."]}}